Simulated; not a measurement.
{"formula": "CeO2", "space_group": "Fm-3m", "property": "large polarons", "method": {"name": "r²SCAN, by Fröhlich's model and Feynman's solution of it, from the band masses, the Born charges and the vibrations at Γ", "program": "dft", "known_error": "In our tests on six simple semiconductors and halides, the electrons' coupling lay within 20% of the value that follows from measurements in five (listed by Devreese, arXiv:cond-mat/0004497) and was half of it in CuCl (whose measured phonon we took from memory), and holes, edges of d or f bands and compounds of Pb, Bi or Po weren't tested."}, "notes": ["A semilocal functional puts the empty 4f levels of Ce too low, which tends to make the screening too strong. An electron in those levels may really stay on one atom, which the model leaves out.", "Masses are in electron masses, at the polar phonons' energy from each band edge, and α is the Fröhlich coupling. The model leaves out short-range forces, which can trap a carrier whatever its α.", "Here k is in the reciprocal vectors of the cell that is given.", "The remaining notes are on the crystal's structure and ground state.", "The gap in r²SCAN is typically 20 to 30% too narrow, by our tests."], "values": {"electron_frohlich_coupling": 3.67, "electron_polaron_binding_meV": 260, "electron_polaron_mass_m_e": null, "hole_frohlich_coupling": 1.89, "hole_polaron_binding_meV": 130, "hole_polaron_mass_m_e": 2.2, "mean_longitudinal_polar_phonon_meV": 67}, "structure": {"cell": {"a": 5.438}, "sites": [["Ce", "4a", 0, 0, 0], ["O", "8c", 0.25, 0.25, 0.25]], "relaxed_in": "r²SCAN", "starting_structure": "a measured one from the Crystallography Open Database"}, "ground_state": {"method": "r²SCAN", "program": "dft", "energy_above_hull_meV_per_atom": 0, "magnetic_order": "none"}, "notes_on_the_results": {"notes": ["ε∞ is 6.93 and ε₀ is 28.5, and 1/ε∞ − 1/ε₀, as a mean over directions, is 0.109. The longitudinal polar modes that screen most lie at about 67 meV.", "Electrons, at L: the conductivity mass is 4.9, and α uses ⟨√m⟩² = 5.6. Summed over the polar modes, α is 3.67, and with a mean phonon of 67 meV the length √(ħ/2mω) is 3.2 Å. The polaron is bound by 260 meV, and its mass is 16. With the band's anisotropy, the coupling adds to the polaron's mass, to first order, as α = 5.35 would in a round band. By direction and band, the masses run from about 1.4 to 14 or more, so one mass stands for them only roughly. So heavy a carrier, with so short a length, may really be a small polaron, which this model doesn't describe. Many carriers would lie further from the edge than the band was followed, so the conductivity mass and the polaron's mass are rough. The band is no ellipsoid, and by a rough estimate its warping could change the polaron's mass by over a fifth. So the polaron's mass counts as no value.", "Holes, at a point near k = (0.53, 0.53, 0): the conductivity mass is 1.5, and α uses ⟨√m⟩² = 1.5. Summed over the polar modes, α is 1.89, and with a mean phonon of 67 meV the length √(ħ/2mω) is 6.2 Å. The polaron is bound by 130 meV, and its mass is 2.2.", "Each band within 0.12 eV of an edge is calculated out to 0.4 Å⁻¹ from it, and interpolated smoothly between the calculated directions. The conductivity mass is from the carriers' mean squared speed in those bands, by Boltzmann's weights. Their kT is set to two fifths of the phonons' energy, so that a parabolic band's current would be carried at that energy.", "For the coupling and the range of masses, a band is taken as a parabola in each direction, which understates α and the polaron's mass where it flattens further out. Where it doesn't reach the phonons' energy, the parabola is fitted where it comes nearest to that, and is rough. In the coupling, a split-off band counts by its Boltzmann factor at 300 K, or is left out if it's over 0.04 eV away and flat in some direction. A polaron's mass is the conductivity mass times the factor that Feynman's whole solution gives for the ellipsoid that best fits its band."]}, "run_times": {"this_property": ["r²SCAN DFPT Γ-point phonons, permittivity and Born charges with their ground state (3 atoms, 7×7×7 k-mesh, 8×8×8 k-mesh for the field's response in a reduced basis): 2.2 min on 4 vCPUs (Intel Xeon).", "r²SCAN single point with band energies, 15 runs (3 atoms, 6×6×6 k-mesh): from 1 s (bands at 1 k-point) to 5 s (bands at 30 k-points) on 4 vCPUs, summing to 42 s.", "Together these used 12 vCPU-minutes."]}}